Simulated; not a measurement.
{"formula": "Ce2NpHfN4", "space_group": "P2/m", "property": "band gap", "method": {"name": "HSE06, without phonons or spin–orbit coupling", "program": "dft", "known_error": "In our tests HSE06 left no gap in two magnets that are measured to have one of about 1 eV or more."}, "notes": ["The calculation keeps the crystal's symmetry, so it could miss a gap that needs orbitals or charges to order, or atoms to pair.", "The remaining notes are on the crystal's structure and ground state.", "r²SCAN leaves the 4f electron of trivalent Ce at the Fermi level, which can make an insulator a metal. A partly filled 4f shell has several states in r²SCAN, and a calculation can end in one that is up to 0.1 eV per atom above the lowest.", "A partly filled 5f shell has several states in r²SCAN, and a calculation can end in one that is up to 0.1 eV per atom above the lowest, with another gap and another ranking of the magnetic orders. In our tests, r²SCAN's volumes for metals with moments on uranium, plutonium or americium ran from 6% too small to 15% too large.", "The ground state's moments on neptunium are the spins alone, without the orbital moments that spin–orbit coupling brings. The real moments on neptunium, and their order, may be quite different, and in many such metals they vanish.", "DFT can miss strong correlation in the 5f bands of neptunium, so the real states at the Fermi level may be quite different.", "r²SCAN can give a metal moments that are too large, or that the real one lacks, and can choose the wrong order."], "structure": {"cell": {"a": 5.955, "b": 3.412, "c": 6.033, "beta": 108.51}, "sites": [["Ce", "1a", 0, 0, 0], ["Ce", "1e", 0.5, 0.5, 0], ["Np", "1f", 0, 0.5, 0.5], ["Hf", "1g", 0.5, 0, 0.5], ["N", "2m", 0.2605, 0, 0.7227], ["N", "2n", 0.2756, 0.5, 0.2847]], "relaxed_in": "r²SCAN", "starting_structure": "a calculated one from the Alexandria database"}, "values": {"band_gap_eV": 0.0}, "ground_state": {"method": "r²SCAN", "program": "dft", "energy_above_hull_meV_per_atom": 11, "band_gap_eV": 0.0, "band_gap_with_spin_orbit_eV": 0.0, "magnetic_order": "antiferromagnetic"}, "run_times": {"this_property": ["HSE06 single point with band energies, 2 runs (16 atoms, 72 k-points, bands at 10 k-points, spin-polarised): 24 to 48 min each on 16 vCPUs (Intel Xeon).", "PBEsol+U single point, 3 runs (16 atoms, 12 k-points, spin-polarised): 21 s to 2.6 min each on 4 vCPUs, summing to 4.8 min.", "PBEsol+U search for the lowest filling of the orbitals (16 atoms, 12 k-points, spin-polarised, light settings): 7.0 min on 4 vCPUs (Intel Xeon).", "HSE06 single point with band energies, with its SCF unconverged, 2 runs (16 atoms, 72 k-points, bands at 10 k-points, spin-polarised): 11 to 21 min each on 16 vCPUs (Intel Xeon).", "Together these used 29 vCPU-hours."]}}